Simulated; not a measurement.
{"what": "the C 1s XPS line at a defect", "defect": "a vacancy of Si", "passivant": "4 H", "place": "3.2 Å into the 4H-SiC from interface 1, the Si face, (0001), of 4H-SiC under SiO₂", "stack": "SiO₂ on the polar faces of 4H-SiC", "series": ["XPS lines: H at one Si vacancy (at Si146, a vacancy of Si) in a stack of SiO₂ on the polar faces of 4H-SiC, by the number of passivating atoms"], "model": "The clean cell has 282 atoms and is 11.1 × 11.1 Å in the plane. It repeats 15 Å of 4H-SiC and 11 Å of amorphous SiO₂, with no vacuum. In the plane the 4H-SiC has r²SCAN's lattice constant (a = 3.078 Å). The film is one small, fully bonded network of about 2.2 g/cm³, which stands in for the glass. Interface 1 has 11 Si–O bonds to the film, with one C adatom on three Si. Interface 2 has eight C–Si and three C–O bonds to the film. The cell is one of 48 networks that were annealed by switching bonds under a model of springs, with eight H atoms on chosen sorts of site. The learned potential PET-MAD relaxed the lowest, and r²SCAN chose among eight for a low energy, a clean gap, a small field in the channel and a usual density. The cell was aged until 47 anneals and pushes with PET-MAD proposed nothing that r²SCAN put 0.01 eV lower. r²SCAN then relaxed its atoms and its period. A real interface has many local structures, and this is only one.", "method": "XPS binding energies by ΔSCF in VASP 6.6.1, with plane waves to 420 eV and PAW potentials, in the screened hybrid HSE06, the meta-GGA r²SCAN and the GGA PBEsol, each self-consistent. A binding energy is the total energy with one core electron taken from one atom, less the ground state's, with the atoms held. The valence electrons relax about the hole. The hole is spherical and has no spin, and the other core electrons are frozen, so there are no multiplets, spin–orbit splittings, satellites or widths. The structures were relaxed beforehand in our DFT code's HSE06. The runs have the one k-point (¼, ¼, ¼). The electron leaves the cell, and the hole's periodic images are removed by this study's own solution of Komsa and Pasquarello's model, with the layers' calculated optical permittivities. That leaves a lone hole at its nearest interface, with the thick layer on each side going on for ever, and with any layer of under 8.5 Å between them as it is. No layer has free carriers. The defect has the lowest form that a search found near its site, from starts that were built by rule or proposed by learned potentials. It's named as it was built, and its bonds show what it became. Only a few of the added and near atoms have a hole. Most near ones were picked for a bond to an added atom or for the largest change of their potential in our DFT code, so they aren't typical. Each charge has the spin that a search for lower electronic states found in our DFT code, and keeps it with the hole. Of the charges that stayed at the defect, those given are up to three that HSE06 has lowest as the Fermi level crosses the gap of 4H-SiC, with the one at its top, and the neutral one of a bare O vacancy. None under −4 was tried, and those over +4 only for some impurities and added protons. The defect's own images are removed by that model too, with static permittivities, and its cell is lined up with the clean stack at the far atoms. The PAW files are C, H, O and Si_GW. VASP's warning from BRMIX comes once, as a charged cell's run starts from neutral atoms' densities, and is harmless there. Where mixing didn't settle, a run went on by direct minimisation, and any error from FEXCP is that first try's.", "known_errors": "Against measurements, this study's HSE06 values (r²SCAN's at metals) were off on average by 0.32 eV (28.4%) in 55 shifts of atoms at interfaces or defects (with the right sign in 50 of the 51 of 0.3 eV or more), 0.33 eV (12.1%) in 16 shifts between layers (with the right sign in 16 of the 16 of 0.3 eV or more) and 0.42 eV (42% of a typical shift of 1 eV) in 38 lines counted from another element's or from a metal's Fermi level. Our marks are 25% with nine right signs in ten for each of the first two groups, and 0.5 eV for the third. By those, the first misses. Without GeO₂'s values, whose miss led us to change Ge's PAW file, the first group was 0.29 eV (26.6%) off, and the first misses. 49 more measured values have no calculated one. A measured peak's assignment to a bonding is itself often inferred, and some were measured on another shell, as Ga's and Ge's 3d. As a test of the frozen core, HSE06's shifts between gas molecules were set against all-electron ΔSCF in PySCF: C 1s was, on average over 6 shifts, 0.09 eV (2%) off, mostly too large. In r²SCAN, a cell of twice the area moved six shifts in three clean stacks by up to 0.04 eV (4% of a shift of 1 eV), and a 4 × 4 mesh of k-points by up to 0.01. A shift between two layers includes this model's interface dipole. Its error can only be judged from the band offsets, which have the functional's own error too. In our DFT code's HSE06 its barrier for holes from 4H-SiC into amorphous SiO₂, at its (0001) face, is 0.64 eV (23%) under the median of 4 laboratories' measurements, which span 1.1 eV. Over this study's defects the size checks average 0.02, 0.03 and 0.07 eV at charges 0, ±1 and ±2 (about 9, 3 and 6% of the initial-state changes), though far-reaching forms have none. At ±3 and ±4, where few have one, the correction for the defect's images averages 0.4 eV (25%). No higher charge has one, so those are the least sure. ", "conventions": "A shift is positive where the binding energy is higher, and counts from a layer's mean line in the clean stack: C 1s from that of the 4H-SiC. A mean line is that of the layer's regular inner atoms, with their mean initial state and the mean screening of up to three of them. A shift's initial-state part is that of the core's Kohn–Sham level in the ground state, and its final-state part is the rest, which comes from how the hole is screened. Each binding energy is calculated as a difference from the same line in a gas, and put on an absolute scale by the measured C 1s at 290.91 eV in CH₄ (as given in Huang, J. Chem. Theory Comput., 20, 7990, 2024). A shift uses no measured value. The valence edge of 4H-SiC is its bulk's, at the layer's middle in the clean stack, in each functional's own bands, and a crystal's includes spin–orbit coupling. Its distance from this cell's last filled level is our DFT code's, with r²SCAN's for PBEsol. A measurement from the Fermi level is higher by that level's height over the edge. An IAO charge is an atom's charge in our DFT code's intrinsic atomic orbitals, in HSE06, without the hole. Atoms keep their numbers in the clean stack. A depth counts from the plane that divides two layers, which an interface's own atoms can lie on either side of. Interface 1 is the Si face, (0001), of 4H-SiC under SiO₂. Interface 2 is the C face, (000-1), of 4H-SiC under SiO₂. Added atoms follow the last. A change is an atom's binding energy with the defect, less its own in the clean stack. Places in Å count from the defect's centre, with z across the layers.", "mean_lines_of_the_clean_stack": [{"line": "C 1s", "layer": "4H-SiC", "inner_atoms": 60, "of_which_a_hole_counts_in_the_mean": 1, "shift_eV": "the zero", "C 1s binding energy from the valence edge of 4H-SiC, eV": {"HSE06": 281.51, "r²SCAN": 281.81, "PBEsol": 282.26}, "standard_deviation_of_their_initial_state_shifts_in_PBEsol_eV": 0.1, "slope_of_the_layer's_initial_state_shifts_along_z_in_PBEsol_eV_per_nm": -0.16, "part of the line that is screening by the other layers, in the continuum model, eV": 0.04}], "the_same_atoms_in_the_clean_stack": [{"atom": "C132", "place": "3.8 Å into the 4H-SiC from interface 1", "bonds_angstrom": {"Si146": 1.883, "Si149": 1.884, "Si147": 1.887, "Si117": 1.902}, "iao_charge": -1.06, "C 1s shift, eV": {"HSE06": 0.01, "r²SCAN": 0.01, "PBEsol": 0.01}, "parts_of_PBEsol's_shift_eV": {"initial_state": 0.0, "final_state": 0.01}}, {"atom": "C130", "place": "3.9 Å into the 4H-SiC from interface 1", "bonds_angstrom": {"Si148": 1.878, "Si143": 1.881, "Si146": 1.89, "Si115": 1.895}, "iao_charge": -1.06, "C 1s shift, eV": {"HSE06": -0.04, "r²SCAN": -0.04, "PBEsol": -0.04}, "parts_of_PBEsol's_shift_eV": {"initial_state": -0.06, "final_state": 0.02}}, {"atom": "C128", "place": "3.9 Å into the 4H-SiC from interface 1", "bonds_angstrom": {"Si141": 1.885, "Si140": 1.886, "Si146": 1.89, "Si113": 1.903}, "iao_charge": -1.06, "C 1s shift, eV": {"HSE06": 0.02, "r²SCAN": 0.02, "PBEsol": 0.01}, "parts_of_PBEsol's_shift_eV": {"initial_state": 0.01, "final_state": 0.0}}], "with_the_defect": [{"charge": "0", "net_spin_moment_mu_B": 0, "Fermi levels at which our DFT code's HSE06 has it lowest of the charges that stayed at the defect, in eV over the valence edge of 4H-SiC where that layer comes nearest, in a gap of 3.13 eV": [0.0, 3.13], "place": "3.2 Å into the 4H-SiC from interface 1", "new_bonds_angstrom": {"C128–H285": 1.08, "C130–H284": 1.08, "C132–H283": 1.08, "C161–H286": 1.09}, "atoms_with_a_hole": [{"atom": "C132", "which": "bonded to the added H", "place": "3.9 Å into the 4H-SiC from interface 1", "bonds_angstrom": {"H283": 1.077, "Si149": 1.864, "Si147": 1.866, "Si117": 1.883}, "iao_charge": -0.98, "C 1s shift, eV": {"HSE06": 0.06, "r²SCAN": 0.09, "PBEsol": 0.04}, "parts_of_PBEsol's_shift_eV": {"initial_state": -0.21, "final_state": 0.25}, "change_eV": {"HSE06": 0.04, "r²SCAN": 0.08, "PBEsol": 0.03}, "parts_of_PBEsol's_change_eV": {"initial_state": -0.22, "final_state": 0.25}}, {"atom": "C130", "which": "bonded to the added H", "place": "3.9 Å into the 4H-SiC from interface 1", "bonds_angstrom": {"H284": 1.077, "Si143": 1.856, "Si148": 1.857, "Si115": 1.873}, "iao_charge": -0.99, "C 1s shift, eV": {"HSE06": -0.01, "r²SCAN": 0.03, "PBEsol": -0.03}, "parts_of_PBEsol's_shift_eV": {"initial_state": -0.3, "final_state": 0.27}, "change_eV": {"HSE06": 0.03, "r²SCAN": 0.07, "PBEsol": 0.01}, "parts_of_PBEsol's_change_eV": {"initial_state": -0.24, "final_state": 0.25}}, {"atom": "C128", "which": "bonded to the added H", "place": "3.9 Å into the 4H-SiC from interface 1", "bonds_angstrom": {"H285": 1.078, "Si141": 1.862, "Si140": 1.862, "Si113": 1.88}, "iao_charge": -0.98, "C 1s shift, eV": {"HSE06": 0.03, "r²SCAN": 0.07, "PBEsol": 0.02}, "parts_of_PBEsol's_shift_eV": {"initial_state": -0.25, "final_state": 0.27}, "change_eV": {"HSE06": 0.02, "r²SCAN": 0.05, "PBEsol": 0.0}, "parts_of_PBEsol's_change_eV": {"initial_state": -0.26, "final_state": 0.26}}], "near_atoms_angstrom": {"H283": [0.22, 0.86, -0.38], "H285": [-0.91, -0.27, -0.34], "H284": [0.64, -0.69, -0.36], "H286": [0.05, 0.11, 1.12], "C132": [0.44, 1.86, -0.72], "C128": [-1.87, -0.55, -0.73], "C130": [1.38, -1.37, -0.77], "C161": [0.02, 0.0, 2.2], "Si173": [-0.36, -1.8, 2.48], "Si149": [2.14, 2.22, -0.05], "Si147": [-0.9, 2.95, -0.01], "Si148": [3.01, -0.79, -0.1], "Si140": [-2.16, -2.26, -0.05], "Si141": [-3.05, 0.73, -0.07], "Si117": [0.41, 1.73, -2.6], "Si143": [0.88, -3.03, -0.11], "Si177": [1.79, 0.46, 2.56], "Si113": [-1.74, -0.52, -2.61], "Si115": [1.28, -1.27, -2.64], "Si174": [-1.38, 1.17, 2.63], "C101": [-0.02, -0.01, -3.2], "C164": [2.12, 2.2, 1.85], "C163": [3.0, -0.8, 1.81], "C162": [-0.89, 2.91, 1.92], "C158": [0.91, -2.99, 1.78]}, "PBEsol's initial-state changes of the near atoms' lines, with no hole, eV": {"C132 1s": -0.22, "C128 1s": -0.26, "C130 1s": -0.24, "C161 1s": -0.21, "Si173 2p": -0.03, "Si149 2p": -0.08, "Si147 2p": -0.07, "Si148 2p": -0.05, "Si140 2p": -0.11, "Si141 2p": -0.08, "Si117 2p": -0.09, "Si143 2p": -0.08, "Si177 2p": -0.04, "Si113 2p": -0.1, "Si115 2p": -0.1, "Si174 2p": -0.01, "C101 1s": 0.15, "C164 1s": 0.08, "C163 1s": 0.1, "C162 1s": 0.04, "C158 1s": 0.09}}], "agreement_of_the_functionals_on_the_changes": {"margin": 0.1, "all methods": {"on_each_atom's_sign": {"agree": 0, "disagree": 0, "too_close_to_tell": 3}, "on_each_pair's_order": {"agree": 0, "disagree": 0, "too_close_to_tell": 3}}, "r²SCAN against HSE06": {"on_each_atom's_sign": {"agree": 0, "disagree": 0, "too_close_to_tell": 3}, "on_each_pair's_order": {"agree": 0, "disagree": 0, "too_close_to_tell": 3}, "mean_difference": 0.0367, "mean_absolute_difference_as_percent_of_the_mean_size": null, "mean_absolute_difference_in_changes_between_atoms_as_percent_of_their_mean_size": null}, "PBEsol against HSE06": {"on_each_atom's_sign": {"agree": 0, "disagree": 0, "too_close_to_tell": 3}, "on_each_pair's_order": {"agree": 0, "disagree": 0, "too_close_to_tell": 3}, "mean_difference": -0.0167, "mean_absolute_difference_as_percent_of_the_mean_size": null, "mean_absolute_difference_in_changes_between_atoms_as_percent_of_their_mean_size": null}}, "median minutes for one hole on 32 CPUs, with each functional starting from the last one's orbitals": {"PBEsol": 3.2, "r²SCAN": 3.6, "HSE06": 18.4}, "run_times": ["single points of the ground state in VASP, in PBEsol, then r²SCAN, then HSE06, 2 runs (282 to 285 atoms): 1,246 to 1,935 s each on 32 vCPUs (Intel Xeon).", "single points with a core hole in VASP, in PBEsol, then r²SCAN, then HSE06, 7 runs (282 to 285 atoms): 1,035 to 2,335 s each on 32 vCPUs (AMD EPYC, Intel Xeon)."]}